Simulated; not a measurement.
{"formula": "NpO2Br2", "space_group": "I4/mmm", "property": "orbital make-up of the electronic states", "method": {"name": "r²SCAN+rVV10, with Löwdin's projections of the states", "program": "our DFT code", "known_error": "In our tests on 61 crystals, our DFT code and VASP agreed within 0.05 eV on a centre and 1 point on a share nine times in ten, but another choice of orbitals often changes a share by 10 to 60% of itself, and typically moves a centre by 0.1 eV, or by 0.3 for an early metal's d and 0.7 for a metal's p."}, "notes": ["Our DFT code projects the states on free atoms' orbitals, made orthogonal by Löwdin's method, and our own script averages over energy, so counts and shares are approximate.", "A shell's centre is the mean energy of the middle 80% of its filled states, over all its element's atoms, and its marks are the means around their 10% and 90% points. Its count includes its share of the bonds, so a formally empty shell has one too.", "What a shell has below the lowest energy that is counted, as in the 2s bands of N, O and F, is left out, so its count can be short.", "Energies are from the valence-band top, and states are counted down to −12 eV. A shell may have gaps between its marks, so its centre is a mean and needn't be a level. Weight in a distant band can pull a mark far out, and the centre too.", "In reality the 5f states of Np are much changed by spin–orbit coupling and by correlation, which are left out, so their figures are only a rough guide.", "The shares of the highest filled and the lowest empty state are means over any states that are degenerate with them. Those within 0.3 eV can differ, since a flatter band nearby can outweigh that state.", "The rest of the states lies in shells that aren't named, such as most elements' outer s, or in no orbital, as between the atoms. Most metals' empty p shells aren't projected on, so their neighbours' counts and shares take in part of that weight.", "The d shell of Np is wide enough to take in part of the neighbours' states, so its weight in the filled states can be too high.", "These states are calculated without spin–orbit coupling, which would split Br 4p, and could mix or swap the make-up of the band edges.", "The remaining notes are on the crystal's structure and ground state.", "A partly filled 5f shell has several states in r²SCAN, and a calculation can end in one that is up to 0.1 eV per atom above the lowest, with another gap and another ranking of the magnetic orders.", "The ground state's moments on neptunium are the spins alone, without the orbital moments that spin–orbit coupling brings. The real moments on neptunium, and their order, may be quite different, or they may vanish.", "r²SCAN puts the filled 5f levels of neptunium too high and the empty ones too low, so the real gap may be much wider than r²SCAN's, as it was by 1.5 to 2 eV in our tests of three dioxides.", "With spin–orbit coupling a gap in r²SCAN+rVV10 is usually too narrow, so it needn't be nearer the real one than the gap without.", "r²SCAN+rVV10 can choose the wrong magnetic order, or give one to a crystal that really has none."], "structure": {"cell": {"a": 4.066, "c": 15.565}, "sites": [["Np", "2a", 0, 0, 0], ["O", "4c", 0, 0.5, 0], ["Br", "4e", 0, 0, 0.1691]], "relaxed_in": "r²SCAN+rVV10", "starting_structure": "a guess, made by putting other elements into another crystal's structure, and relaxing or resizing it with learned potentials"}, "values": {"filled_shells": {"Np 6d": {"electrons_per_atom": 1.7, "centre_eV": -3.43, "lower_mark_eV": -5.0, "upper_mark_eV": -0.9}, "Np 5f": {"electrons_per_atom": 3.6, "centre_eV": -1.78, "lower_mark_eV": -3.8, "upper_mark_eV": -0.5}, "O 2p": {"electrons_per_atom": 4.4, "centre_eV": -3.31, "lower_mark_eV": -4.8, "upper_mark_eV": -1.7}, "Br 4p": {"electrons_per_atom": 5.1, "centre_eV": -1.0, "lower_mark_eV": -2.3, "upper_mark_eV": -0.3}}, "shares_within_0.3_eV_of_the_valence_band_top_percent": {"Br 4p": 84, "Np 5f": 7, "O 2p": 5, "Np 6d": 3, "the rest": 1}, "shares_within_0.3_eV_of_the_conduction_band_bottom_percent": {"Np 5f": 87, "Br 4p": 10, "O 2p": 2, "Np 6d": 1, "the rest": 1}, "shares_of_the_highest_filled_state_percent": {"Br 4p": 85, "O 2p": 7, "Np 5f": 5, "the rest": 2}, "shares_of_the_lowest_empty_state_percent": {"Np 5f": 96, "O 2p": 1, "Br 4p": 1, "the rest": 3}}, "ground_state": {"method": "r²SCAN+rVV10", "program": "our DFT code", "energy_above_hull_meV_per_atom": 126, "magnetic_order": "antiferromagnetic"}, "run_times": {"this_property": ["Our DFT code, r²SCAN+rVV10 single point with density of states (10 atoms, 5×5×5 k-mesh, 1,210-point k-mesh for the density of states, spin-polarised): 40 s on 16 vCPUs (Intel Xeon)."]}}